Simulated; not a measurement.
{"formula": "Sc2(TeO3)3", "space_group": "P6_3/m", "property": "phonon spectrum", "method": {"name": "harmonic phonons by finite displacements in r²SCAN", "program": "The DFT code for the forces and phonopy 4.13 for the interpolation, with our own scripts for the force constants and sums", "known_error": "In our tests of r²SCAN on insulators without moments, the highest optical frequency at Γ, without any longitudinal shift, was typically 1.3% from the measured one (91 crystals) and the entropy at 298 K 1.2% (62), with nine in ten within about 6 and 4%, but one soft polar mode was 30% too low."}, "notes": ["The force constants are from frozen waves at 4 distinct wavevectors, on a superlattice that is at least 15 Å across.", "The LO–TO splitting is from Born charges and ε∞ found by perturbation theory with r²SCAN.", "The sums over the modes are given whether or not the crystal survives to each temperature, and leave out anharmonicity and thermal expansion.", "An instability between the calculated wavevectors could be missed, as could a weak one to a uniform strain.", "The Debye temperature is that of a Debye spectrum with the same mean frequency, and can lie far from the usual one, which rests on the sound waves.", "The values leave out spin–orbit coupling.", "The remaining notes are on the crystal's structure and ground state.", "The gap in r²SCAN is typically 20 to 30% too narrow, by our tests."], "caution": "Some of these results are doubtful; see the notes after them.", "values": {"has_imaginary_modes": false, "highest_frequency_cm-1": 889, "optical_frequencies_at_gamma_cm-1": [63, 63, 72, 78, 78, 79, 79, 94, 107, 107, 107, 110, 110, 121, 129, 129, 139, 143, 143, 156, 191, 196, 196, 196, 204, 204, 209, 210, 210, 218, 218, 223, 232, 277, 281, 281, 284, 284, 307, 314, 319, 322, 322, 330, 330, 331, 331, 338, 341, 341, 356, 378, 378, 386, 386, 392, 396, 396, 401, 414, 414, 418, 420, 674, 674, 685, 685, 706, 721, 721, 728, 728, 772, 790, 816, 817, 817, 823, 823, 856, 889], "frequencies_at_zone_boundary_cm-1": {"M": [26, 28, 38, 46, 61, 63, 71, 72, 82, 82, 94, 99, 100, 102, 107, 112, 125, 125, 132, 135, 141, 152, 160, 178, 180, 192, 203, 206, 208, 214, 216, 222, 223, 225, 227, 238, 278, 280, 284, 287, 289, 294, 307, 310, 318, 318, 323, 330, 335, 337, 339, 350, 363, 365, 378, 380, 383, 386, 396, 398, 405, 408, 412, 414, 425, 446, 673, 676, 687, 696, 719, 721, 728, 731, 750, 760, 798, 806, 820, 823, 835, 854, 872, 877], "A": [40, 40, 40, 40, 73, 73, 73, 73, 84, 84, 100, 100, 100, 100, 101, 101, 120, 120, 146, 146, 152, 152, 152, 152, 200, 200, 200, 200, 214, 214, 214, 214, 221, 221, 249, 249, 281, 281, 281, 281, 294, 294, 322, 322, 325, 325, 325, 325, 337, 337, 341, 341, 341, 341, 380, 380, 380, 380, 396, 396, 401, 401, 401, 401, 463, 463, 678, 678, 678, 678, 725, 725, 725, 725, 736, 736, 820, 820, 820, 820, 840, 840, 889, 889], "L": [47, 47, 51, 51, 73, 73, 77, 77, 88, 88, 93, 93, 100, 100, 102, 102, 119, 119, 138, 138, 149, 149, 167, 167, 186, 186, 201, 201, 205, 205, 214, 214, 230, 230, 243, 243, 280, 280, 285, 285, 289, 289, 312, 312, 317, 317, 326, 326, 339, 339, 348, 348, 359, 359, 375, 375, 379, 379, 390, 390, 401, 401, 408, 408, 463, 463, 678, 678, 688, 688, 711, 711, 726, 726, 732, 732, 817, 817, 834, 834, 846, 846, 868, 868]}, "dispersion_cm-1": {"(ζ, 0, 0)": {"ζ = 0": [0, 0, 0, 63, 63, 72, 78, 78, 79, 79, 94, 107, 107, 107, 110, 110, 121, 129, 129, 139, 143, 144, 156, 191, 196, 196, 196, 204, 204, 209, 210, 210, 218, 223, 232, 239, 277, 281, 281, 284, 290, 307, 314, 319, 322, 322, 330, 330, 331, 331, 338, 341, 341, 356, 378, 378, 386, 392, 396, 396, 401, 414, 414, 418, 420, 445, 674, 674, 685, 706, 721, 721, 728, 728, 740, 772, 790, 816, 817, 823, 823, 856, 868, 889], "ζ = 1/4*": [15, 15, 27, 55, 62, 70, 74, 75, 78, 80, 95, 102, 107, 107, 107, 111, 120, 128, 130, 140, 142, 149, 154, 184, 186, 197, 199, 201, 207, 212, 213, 219, 221, 222, 233, 235, 280, 280, 281, 284, 288, 302, 311, 316, 319, 320, 323, 329, 333, 336, 336, 347, 353, 363, 378, 378, 384, 386, 396, 399, 403, 408, 416, 419, 419, 445, 673, 675, 686, 701, 720, 721, 728, 730, 745, 766, 793, 812, 819, 823, 828, 854, 869, 885], "ζ = 1/2": [26, 28, 38, 46, 61, 63, 71, 72, 82, 82, 94, 99, 100, 102, 107, 112, 125, 125, 132, 135, 141, 152, 160, 178, 180, 192, 203, 206, 208, 214, 216, 222, 223, 225, 227, 238, 278, 280, 284, 287, 289, 294, 307, 310, 318, 318, 323, 330, 335, 337, 339, 350, 363, 365, 378, 380, 383, 386, 396, 398, 405, 408, 412, 414, 425, 446, 673, 676, 687, 696, 719, 721, 728, 731, 750, 760, 798, 806, 820, 823, 835, 854, 872, 877]}, "(ζ, ζ, 0)": {"ζ = 0": [0, 0, 0, 63, 63, 72, 78, 78, 79, 79, 94, 107, 107, 107, 110, 110, 121, 129, 129, 139, 143, 144, 156, 191, 196, 196, 196, 204, 204, 209, 210, 210, 218, 223, 232, 239, 277, 281, 281, 284, 290, 307, 314, 319, 322, 322, 330, 330, 331, 331, 338, 341, 341, 356, 378, 378, 386, 392, 396, 396, 401, 414, 414, 418, 420, 445, 674, 674, 685, 706, 721, 721, 728, 728, 740, 772, 790, 816, 817, 823, 823, 856, 868, 889], "ζ = 1/3": [8, 37, 37, 52, 52, 58, 74, 80, 83, 83, 96, 96, 97, 97, 108, 112, 127, 127, 127, 138, 144, 144, 168, 168, 189, 189, 200, 202, 213, 213, 218, 221, 221, 228, 235, 235, 276, 284, 285, 285, 291, 291, 310, 311, 311, 316, 329, 329, 332, 332, 340, 360, 362, 362, 378, 381, 381, 385, 396, 401, 401, 411, 411, 423, 423, 441, 672, 682, 682, 696, 718, 724, 724, 733, 754, 754, 802, 802, 823, 823, 835, 854, 873, 873], "ζ = 1/2": [26, 28, 38, 46, 61, 63, 71, 72, 82, 82, 94, 99, 100, 102, 107, 112, 125, 125, 132, 135, 141, 152, 160, 178, 180, 192, 203, 206, 208, 214, 216, 222, 223, 225, 227, 238, 278, 280, 284, 287, 289, 294, 307, 310, 318, 318, 323, 330, 335, 337, 339, 350, 363, 365, 378, 380, 383, 386, 396, 398, 405, 408, 412, 414, 425, 446, 673, 676, 687, 696, 719, 721, 728, 731, 750, 760, 798, 806, 820, 823, 835, 854, 872, 877]}, "(0, 0, ζ)": {"ζ = 0": [0, 0, 0, 63, 63, 72, 78, 78, 79, 79, 94, 107, 107, 107, 110, 110, 121, 129, 129, 139, 143, 143, 156, 196, 196, 196, 202, 204, 204, 209, 210, 210, 218, 218, 223, 246, 277, 281, 281, 284, 284, 307, 314, 319, 322, 322, 330, 330, 331, 331, 338, 341, 341, 356, 378, 378, 386, 386, 396, 396, 401, 414, 414, 418, 420, 491, 674, 674, 685, 685, 706, 721, 721, 728, 728, 772, 816, 817, 817, 823, 823, 856, 889, 889], "ζ = 1/4*": [16, 16, 43, 60, 60, 74, 74, 77, 77, 90, 96, 99, 99, 106, 107, 107, 122, 123, 142, 142, 148, 148, 148, 173, 197, 197, 202, 202, 211, 211, 213, 217, 217, 221, 228, 257, 276, 281, 281, 283, 283, 307, 318, 320, 322, 322, 330, 330, 335, 335, 335, 342, 342, 349, 379, 379, 383, 383, 398, 398, 399, 402, 408, 408, 441, 482, 675, 675, 683, 683, 715, 722, 722, 727, 727, 760, 818, 818, 822, 822, 825, 852, 889, 889], "ζ = 1/2": [40, 40, 40, 40, 73, 73, 73, 73, 84, 84, 100, 100, 100, 100, 101, 101, 120, 120, 146, 146, 152, 152, 152, 152, 200, 200, 200, 200, 214, 214, 214, 214, 221, 221, 249, 249, 281, 281, 281, 281, 294, 294, 322, 322, 325, 325, 325, 325, 337, 337, 341, 341, 341, 341, 380, 380, 380, 380, 396, 396, 401, 401, 401, 401, 463, 463, 678, 678, 678, 678, 725, 725, 725, 725, 736, 736, 820, 820, 820, 820, 840, 840, 889, 889]}}, "density_of_states": {"bin_width_cm-1": 50, "percent_of_modes": [3, 12, 11, 5, 11, 7, 12, 11, 5, 1, 0, 0, 0, 5, 7, 1, 6, 3]}, "mean_frequency_cm-1": 349, "mean_frequency_by_element_cm-1": {"Sc": 285, "Te": 187, "O": 417}, "debye_temperature_of_the_mean_frequency_K": 669, "widest_gap_cm-1": 181, "branch_groups": [{"branches": 36, "range_cm-1": [0, 259], "kinetic_energy_percent": {"O": 50, "Te": 39, "Sc": 11}}, {"branches": 18, "range_cm-1": [276, 366], "kinetic_energy_percent": {"O": 58, "Sc": 31, "Te": 10}}, {"branches": 12, "range_cm-1": [374, 491], "kinetic_energy_percent": {"O": 76, "Sc": 19}}, {"branches": 10, "range_cm-1": [672, 772], "kinetic_energy_percent": {"O": 90}}, {"branches": 6, "range_cm-1": [790, 856], "kinetic_energy_percent": {"O": 93}}, {"branches": 2, "range_cm-1": [864, 889], "kinetic_energy_percent": {"O": 92}}], "zero_point_energy_meV_per_atom": 64.8, "vibrational_free_energy_meV_per_atom": {"50 K": 64, "100 K": 62, "200 K": 50, "298 K": 30, "600 K": -67, "1000 K": -250}, "vibrational_entropy_J_per_K_mol_atoms": {"50 K": 2.6, "100 K": 7.1, "200 K": 15.8, "298 K": 22.8, "600 K": 37.8, "1000 K": 49.9}, "isochoric_heat_capacity_J_per_K_mol_atoms": {"50 K": 4.3, "100 K": 9.3, "200 K": 15.8, "298 K": 19.2, "600 K": 23.0, "1000 K": 24.2}, "isochoric_specific_heat_at_298_K_J_per_g_K": 0.436, "mean_on_site_force_constant_N_per_m": {"Sc": 257, "Te": 534, "O": 224}, "rms_displacement_along_one_axis_at_298_K_Å": null, "rms_displacement_along_one_axis_at_0_K_Å": null, "rms_displacement_by_axis_at_298_K_Å": null}, "structure": {"cell": {"a": 8.428, "c": 7.689}, "sites": [["Sc", "4f", "1/3", "2/3", 0.0476], ["Te", "6h", 0.2913, 0.0242, 0.25], ["O", "6h", 0.1278, 0.5225, 0.25], ["O", "12i", 0.1791, 0.76, 0.5671]], "relaxed_in": "r²SCAN", "starting_structure": "a guess, made by putting other elements into another crystal's structure, and relaxing or resizing it with learned potentials"}, "ground_state": {"method": "r²SCAN", "program": "dft", "energy_above_hull_meV_per_atom": 14, "magnetic_order": "none"}, "notes_on_the_results": {"notes": ["No mode is imaginary at the wavevectors that were calculated. Between them the interpolation dips to 20i cm⁻¹ in a few modes, which is probably its own error. Calculated directly at K, where it gave 20i, the lowest mode is 8 cm⁻¹.", "The optical frequencies at Γ are without the shift of the longitudinal modes, which takes none above the highest.", "The zone's boundary is listed only where a wave doubles the cell. The softest mode there has 57% of its kinetic energy on Te, 29% on O and 13% on Sc, and moves the atoms mostly along c. O moves furthest.", "The displacements are unsettled and may be far off, and the sums at 50 to 200 K are less sure than the rest, since they rest on the longest waves, which the interpolation makes too soft.", "The dispersion's lines are in the reciprocal axes of the conventional cell, and run from Γ up to the wave that doubles the primitive cell. A point with * is interpolated, which is least sure for the lowest branches, and can make a real mode imaginary. At ζ = 0 the longitudinal modes have their shift for that direction. Here the interpolation may well make the lowest modes too soft.", "The remaining notes are on the crystal's structure and ground state.", "The crystal lies 14 meV per atom above another structure of this formula, one built by analogy with a form of In₂Te₃O₉, in space group Pnma.", "Another structure of this formula, a measured one (COD 4338818) in space group P2_1/c, lies 7 meV per atom below the crystal."]}, "run_times": {"this_property": ["r²SCAN single point, 2 runs (28 atoms): 26 s (36 k-points) and 31 s (48 k-points) on 4 vCPUs (Intel Xeon).", "r²SCAN single point, 85 runs: from 18 s (28 atoms, 48 k-points) to 2.0 min (84 atoms, 12 k-points) on 16 vCPUs, summing to 64 min.", "r²SCAN DFPT permittivity and Born charges with their ground state (28 atoms, 3×3×3 k-mesh, further k-points of its own for the field's response): 28 s on 16 vCPUs (Intel Xeon).", "phonopy, phonon spectrum and thermal properties from given force constants (28 atoms): 7 s on 4 vCPUs (AMD EPYC).", "phonopy, phonon density of states from given force constants (28 atoms): 4 s on 4 vCPUs (AMD EPYC).", "phonopy, phonon dispersion from given force constants (28 atoms): 2 s on 4 vCPUs (AMD EPYC).", "Together these used 17 vCPU-hours."]}}